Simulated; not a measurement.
{"formula": "Sr6ScCr(BO3)6", "space_group": "R-3", "property": "phonon spectrum", "method": {"name": "harmonic phonons by finite displacements in r²SCAN+U", "program": "The DFT code for the forces and phonopy 4.13 for the interpolation, with our own scripts for the force constants and sums", "known_error": "In our tests of r²SCAN on magnetic insulators, mostly with a U, the highest optical frequency at Γ, without any longitudinal shift, was typically 1% from the measured one and at worst 35% (17 crystals), and the entropy, which lacks the spins' part, up to 22% too low (4)."}, "notes": ["The force constants are from frozen waves at 4 distinct wavevectors, on a superlattice that is at least 15 Å across.", "The LO–TO splitting is from Born charges and ε∞ found by perturbation theory with PBEsol+U, on the crystal as relaxed in PBEsol+U, with a U of 2.8 eV on Cr, so the longitudinal modes and the highest frequency are less sure than the rest.", "The optical frequencies at Γ are without the shift of the longitudinal modes.", "The sums over the modes are given whether or not the crystal survives to each temperature, and leave out anharmonicity, thermal expansion and the spins' part.", "An instability between the calculated wavevectors could be missed, as could a weak one to a uniform strain.", "The Debye temperature is that of a Debye spectrum with the same mean frequency, and can lie far from the usual one, which rests on the sound waves.", "The dispersion's lines are in the reciprocal axes of the conventional cell, and run from Γ up to the wave that doubles the primitive cell. A point with * is interpolated, which is least sure for the lowest branches, and can make a real mode imaginary. At ζ = 0 the longitudinal modes have their shift for that direction. Only the lowest and the highest modes are listed, and … stands for the rest.", "Wavevectors q are in the reciprocal axes of the conventional cell. After ≡ comes the shortest equivalent one.", "The remaining notes are on the crystal's structure and ground state.", "In our tests on oxides, the gap in r²SCAN with a U missed measured ones by 0.5 eV on average, and was about as often too wide as too narrow.", "r²SCAN+U can choose the wrong magnetic order, or give one to a crystal that really has none."], "caution": "The crystal's structure or ground state is in some doubt; see the notes after the results.", "values": {"has_imaginary_modes": false, "highest_frequency_cm-1": 1356, "optical_frequencies_at_gamma_cm-1": [103, 109, 109, 109, 113, 113, 122, 133, 133, 137, 137, 142, 155, 159, 168, 172, 172, 173, 173, 187, 199, 199, 207, 207, 212, 222, 222, 225, 225, 239, 239, 242, 248, 249, 249, 250, 260, 260, 288, 288, 288, 303, 303, 305, 313, 313, 324, 336, 336, 349, 350, 350, 354, 383, 412, 412, 445, 578, 578, 582, 582, 587, 591, 611, 616, 616, 616, 629, 629, 743, 743, 748, 758, 758, 763, 931, 936, 936, 936, 936, 944, 1196, 1206, 1206, 1222, 1222, 1285, 1285, 1286, 1286, 1298, 1303, 1317], "highest_longitudinal_frequency_at_gamma_cm-1": 1340, "frequencies_at_zone_boundary_cm-1": {"q = (1/2, 0, 1/2)": [69, 78, 83, 88, 101, 105, 108, 119, 122, 125, 128, 128, 136, 142, 143, 147, 151, 159, 163, 167, 178, 180, 188, 191, 198, 206, 207, 213, 215, 220, 221, 230, 232, 237, 238, 250, 251, 256, 258, 259, 270, 282, 282, 293, 298, 305, 308, 317, 322, 333, 336, 339, 348, 358, 364, 379, 407, 413, 414, 444, 576, 578, 580, 583, 588, 595, 608, 613, 620, 625, 627, 630, 742, 746, 754, 759, 762, 763, 931, 933, 935, 938, 940, 943, 1208, 1212, 1213, 1219, 1256, 1262, 1273, 1290, 1295, 1308, 1324, 1350], "q = (0, 1/2, 1) ≡ (1/2, 1/2, 0)": [79, 85, 88, 90, 100, 104, 108, 111, 115, 120, 125, 129, 139, 142, 147, 148, 148, 155, 167, 170, 181, 182, 187, 189, 192, 192, 201, 208, 214, 218, 224, 232, 240, 246, 247, 248, 250, 256, 265, 274, 275, 276, 286, 291, 293, 303, 307, 322, 324, 330, 341, 342, 349, 352, 359, 367, 381, 412, 436, 443, 573, 580, 581, 584, 594, 594, 611, 617, 617, 621, 623, 629, 742, 745, 754, 759, 762, 770, 932, 933, 935, 939, 941, 943, 1198, 1208, 1209, 1214, 1219, 1270, 1279, 1284, 1302, 1319, 1322, 1350], "q = (0, 0, 3/2) ≡ (0, 1, 1/2)": [79, 79, 90, 101, 101, 101, 108, 113, 113, 114, 114, 138, 141, 141, 147, 147, 160, 160, 174, 174, 178, 178, 181, 184, 194, 200, 200, 215, 218, 218, 222, 235, 235, 237, 237, 250, 250, 250, 251, 251, 278, 291, 292, 292, 298, 298, 301, 326, 326, 338, 341, 341, 362, 362, 363, 368, 383, 409, 409, 449, 576, 576, 584, 584, 594, 598, 612, 612, 617, 624, 624, 627, 743, 743, 750, 764, 765, 765, 932, 932, 933, 940, 942, 942, 1209, 1209, 1214, 1214, 1230, 1244, 1280, 1280, 1312, 1322, 1322, 1346]}, "dispersion_cm-1": {"(ζ, 0, 0)": {"ζ = 0": [0, 0, 0, 103, 109, 109, 109, 113, 116, 122, 133, 137, 137, 137, 142, 155, 159, 168, 172, 172, "…", 1286, 1286, 1298, 1303, 1317, 1340], "ζ = 3/4*": [73, 83, 97, 99, 103, 105, 108, 111, 114, 116, 120, 126, 135, 142, 145, "…", 1280, 1310, 1312, 1323, 1351], "ζ = 3/2": [79, 85, 88, 90, 100, 104, 108, 111, 115, 120, 125, 129, 139, 142, 147, "…", 1284, 1302, 1319, 1322, 1350]}, "(ζ, ζ, 0)": {"ζ = 0": [0, 0, 0, 103, 109, 109, 109, 113, 116, 122, 133, 137, 137, 137, 142, 155, 159, 168, 172, 172, "…", 1286, 1286, 1298, 1303, 1317, 1340], "ζ = 1/3*": [58, 62, 95, 98, 104, 105, 107, 112, 113, 121, 123, 128, 136, 139, 145, "…", 1284, 1302, 1312, 1327, 1346], "ζ = 1/2": [79, 85, 88, 90, 100, 104, 108, 111, 115, 120, 125, 129, 139, 142, 147, "…", 1284, 1302, 1319, 1322, 1350]}, "(0, 0, ζ)": {"ζ = 0": [0, 0, 0, 103, 109, 109, 111, 113, 113, 122, 133, 133, 137, 137, 153, 155, 159, 172, 172, 173, 173, 174, 189, "…", 1286, 1286, 1293, 1298, 1317, 1334], "ζ = 3/4*": [87, 87, 94, 94, 95, 106, 108, 108, 110, 123, 123, 127, 142, 142, 143, 149, 149, 155, 167, 176, 176, 177, "…", 1275, 1275, 1283, 1311, 1312, 1312, 1356], "ζ = 3/2": [79, 79, 90, 101, 101, 101, 108, 113, 113, 114, 114, 138, 141, 141, 147, 147, 160, 160, 174, 174, 178, 178, 181, "…", 1244, 1280, 1280, 1312, 1322, 1322, 1346]}}, "density_of_states": {"bin_width_cm-1": 100, "percent_of_modes": [5, 22, 20, 12, 3, 6, 6, 6, 0, 6, 0, 0, 9, 4]}, "mean_frequency_cm-1": 482, "mean_frequency_by_element_cm-1": {"Sr": 140, "Sc": 274, "Cr": 328, "B": 897, "O": 478}, "debye_temperature_of_the_mean_frequency_K": 924, "widest_gap_cm-1": 251, "branch_groups": [{"branches": 60, "range_cm-1": [0, 449], "kinetic_energy_percent": {"O": 55, "Sr": 30}}, {"branches": 6, "range_cm-1": [573, 598], "kinetic_energy_percent": {"O": 91}}, {"branches": 6, "range_cm-1": [607, 631], "kinetic_energy_percent": {"O": 88}}, {"branches": 6, "range_cm-1": [742, 770], "kinetic_energy_percent": {"B": 76, "O": 24}}, {"branches": 6, "range_cm-1": [931, 945], "kinetic_energy_percent": {"O": 99}}, {"branches": 11, "range_cm-1": [1196, 1328], "kinetic_energy_percent": {"B": 73, "O": 26}}, {"branches": 1, "range_cm-1": [1334, 1356], "kinetic_energy_percent": {"B": 70, "O": 30}}], "zero_point_energy_meV_per_atom": 89.6, "vibrational_free_energy_meV_per_atom": {"50 K": 89, "100 K": 88, "200 K": 80, "298 K": 65, "600 K": -13, "1000 K": -167}, "vibrational_entropy_J_per_K_mol_atoms": {"50 K": 1.0, "100 K": 4.3, "200 K": 11.6, "298 K": 17.6, "600 K": 31.1, "1000 K": 42.6}, "isochoric_heat_capacity_J_per_K_mol_atoms": {"50 K": 2.6, "100 K": 7.4, "200 K": 13.4, "298 K": 16.7, "600 K": 21.5, "1000 K": 23.5}, "isochoric_specific_heat_at_298_K_J_per_g_K": 0.549, "mean_on_site_force_constant_N_per_m": {"Sr": 120, "Sc": 238, "Cr": 391, "B": 614, "O": 306}, "rms_displacement_along_one_axis_at_298_K_Å": {"Sr": 0.081, "Sc": 0.069, "Cr": 0.063, "B": 0.074, "O": 0.086}, "rms_displacement_along_one_axis_at_0_K_Å": {"Sr": 0.04, "Sc": 0.041, "Cr": 0.036, "B": 0.052, "O": 0.057}, "rms_displacement_by_axis_at_298_K_Å": {"Sr": {"c": 0.08, "perpendicular to c": 0.081}, "Sc": {"c": 0.066, "perpendicular to c": 0.07}, "Cr": {"c": 0.057, "perpendicular to c": 0.065}, "B": {"c": 0.071, "perpendicular to c": 0.075}, "O": {"c": 0.081, "perpendicular to c": 0.089}}}, "structure": {"cell": {"a": 12.069, "c": 9.062}, "sites": [["Sr", "18f", 0.0409, 0.4722, 0.3053], ["Sc", "3a", 0, 0, 0], ["Cr", "3b", 0, 0, 0.5], ["B", "18f", 0.0559, 0.1887, 0.2361], ["O", "18f", 0.0093, 0.2644, 0.1874], ["O", "18f", 0.0294, 0.8767, 0.1425], ["O", "18f", 0.0463, 0.1575, 0.3846]], "relaxed_in": "r²SCAN+U (U = 1 eV on Cr)", "starting_structure": "a calculated one from the Materials Cloud three-dimensional crystals database, as copied in the data set Massive Atomic Diversity"}, "ground_state": {"method": "r²SCAN+U", "program": "dft", "energy_above_hull_meV_per_atom": 0, "magnetic_order": "ferromagnetic", "kind_of_order_is_decided_in_this_method": false}, "notes_on_the_results": {"notes": ["The zone's boundary is listed only where a wave doubles the cell. The softest mode there has 69% of its kinetic energy on Sr and 20% on O. Sr moves furthest.", "The forces are those of its calculated ferromagnetic order at 0 K.", "The remaining notes are on the crystal's structure and ground state.", "The magnetic order is undecided, since the lowest states are too close to rank with confidence. The spins lie 7.6 Å or more apart and hardly couple, so they would be paramagnetic at all but the lowest temperatures."]}, "run_times": {"this_property": ["r²SCAN+U single point, 150 runs (spin-polarised): from 18 s (32 atoms, 32 k-points) to 1.7 min (64 atoms, 16 k-points) on 16 vCPUs (AMD EPYC), summing to 2.1 h.", "PBEsol+U single point (32 atoms, 3×3×3 k-mesh, spin-polarised): 16 s on 4 vCPUs (AMD EPYC).", "PBEsol+U single point (32 atoms, 100 k-points, spin-polarised): 17 s on 16 vCPUs (AMD EPYC).", "PBEsol+U relaxation (32 atoms, 3×3×3 k-mesh, spin-polarised, 6 steps): 15 s on 16 vCPUs (AMD EPYC).", "PBEsol+U single point with band energies, 2 runs (32 atoms, 100 k-points, spin-polarised): 21 s (bands at 33 k-points) and 24 s (bands at 52 k-points) on 16 vCPUs (AMD EPYC).", "PBEsol+U DFPT permittivity and Born charges with their ground state (32 atoms, 3×3×3 k-mesh, 4×4×4 k-mesh for the field's response in a reduced basis, spin-polarised): 3.1 min on 16 vCPUs (AMD EPYC).", "phonopy, phonon spectrum and thermal properties from given force constants (32 atoms): 10 s on 4 vCPUs (AMD EPYC).", "phonopy, phonon density of states from given force constants (32 atoms): 4 s on 4 vCPUs (AMD EPYC).", "phonopy, phonon dispersion from given force constants (32 atoms): 3 s on 4 vCPUs (AMD EPYC).", "Together these used 35 vCPU-hours."]}}